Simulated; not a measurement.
{"formula": "DyCoGa", "space_group": "Pnma", "property": "Bader charges", "method": {"name": "r²SCAN, with Bader's analysis of the density", "program": "our DFT code", "known_error": "In our tests on ten compounds of lanthanides with 4f in the core, our DFT code's charge on the lanthanide was 0.03 to 0.08 e higher than VASP's, and no other element's differed by more."}, "notes": ["A Bader charge is not an oxidation state: in a salt it's usually smaller, and in an alloy it also counts how the atoms share the space.", "Our own script averages the atoms' charges, and gives any maximum of the density on a bond between two like atoms of a non-metal or metalloid to those atoms.", "Electrons between the atoms, as in an electride, count as an atom's unless the density has a maximum there.", "The remaining notes are on the crystal's structure and ground state.", "Dy is calculated as trivalent, with its 4f electrons held in the core, so their moment and levels are left out. Its PAW file is pslibrary's, regenerated with an added f projector that was set by agreement with VASP.", "r²SCAN puts the magnetic metals Cr, Fe and Co too low in energy beside many of their compounds, so one that has been made can seem unstable, most of all where that element is among its competing phases.", "r²SCAN can give a metal moments that are too large, or that the real one lacks, and can choose the wrong order."], "caution": "The crystal's structure or ground state is in some doubt; see the notes after the results.", "structure": {"cell": {"a": 7.194, "b": 4.414, "c": 6.764}, "sites": [["Dy", "4c", 0.023, 0.25, 0.194], ["Co", "4c", 0.3472, 0.25, 0.9305], ["Ga", "4c", 0.1935, 0.25, 0.6064]], "relaxed_in": "r²SCAN", "starting_structure": "a calculated one from the Materials Project"}, "values": {"mean_charges_e": {"Dy": 1.41, "Co": -0.73, "Ga": -0.68}, "mean_basin_volumes_Å3": {"Dy": 17.1, "Co": 17.2, "Ga": 19.4}}, "ground_state": {"method": "r²SCAN", "program": "our DFT code", "energy_above_hull_meV_per_atom": 25, "magnetic_order_without_4f_moments": "antiferromagnetic"}, "notes_on_the_results": {"notes": ["The remaining notes are on the crystal's structure and ground state.", "Learned potentials relaxed some other structures of this formula and put them higher, and DFT didn't calculate them, so one may still be lower."]}, "run_times": {"this_property": ["Our DFT code, r²SCAN single point with Bader charges (12 atoms, 400 k-points, spin-polarised): 80 s on 16 vCPUs (AMD EPYC)."]}}